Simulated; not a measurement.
{"formula": "SrSiO3", "space_group": "C2/c", "property": "relaxed structure and ground state", "method": {"name": "vdW-DF2", "program": "VASP 6.6.1", "in_general": "The crystal is relaxed with density functional theory in VASP, a plane-wave PAW code, using vdW-DF2, a nonlocal van der Waals functional, with spin. DFT starts from a learned potential's guess (PET-MAD or PET-OMat) where that lies near the starting structure, and from the starting structure too where the guess goes far. A few collinear magnetic orders are tried wherever a moment survives, and the relaxation keeps the starting symmetry unless such an order lowers it. All this is at 0 K, for perfectly ordered crystals, without zero-point energy, spin–orbit coupling or a Hubbard U. VASP gives the energies, forces and stresses, and our own optimiser moves the atoms and the cell, with the stress corrected for the finite cutoff."}, "structure": {"cell": {"a": 12.552, "b": 7.272, "c": 11.107, "beta": 111.48}, "sites": [["Sr", "4c", 0.25, 0.25, 0], ["Sr", "8f", 0.0874, 0.2388, 0.4991], ["Si", "4e", 0, 0.8318, 0.25], ["Si", "8f", 0.124, 0.4576, 0.246], ["O", "4e", 0, 0.3682, 0.25], ["O", "8f", 0.0469, 0.0658, 0.8882], ["O", "8f", 0.1066, 0.3106, 0.7479], ["O", "8f", 0.1273, 0.4078, 0.1057], ["O", "8f", 0.2218, 0.406, 0.3834]], "relaxed_in": "vdW-DF2", "starting_structure": "a measured one from the Crystallography Open Database", "before_relaxation": {"space_group": "C2/c", "cell": {"a": 12.333, "b": 7.146, "c": 10.885, "beta": 111.57}, "sites": [["Sr", "4c", 0.25, 0.25, 0], ["Sr", "8f", 0.0873, 0.2396, 0.4992], ["Si", "4e", 0, 0.8319, 0.25], ["Si", "8f", 0.1241, 0.4574, 0.246], ["O", "4e", 0, 0.369, 0.25], ["O", "8f", 0.0468, 0.0658, 0.8888], ["O", "8f", 0.1072, 0.3097, 0.7495], ["O", "8f", 0.1272, 0.4067, 0.1045], ["O", "8f", 0.222, 0.4059, 0.3832]]}}, "values": {"volume_Å3_per_atom": 15.72, "density_g_per_cm3": 3.46, "formation_energy_eV_per_atom": -3.258, "band_gap_eV": 4.33, "least_direct_gap_eV": 4.39, "magnetic_order": "none"}, "measured": ["Measured at 293 K: a = 12.333 Å, b = 7.146 Å, c = 10.885 Å and β = 111.57° (Nishi, Acta Crystallographica C, 1997; COD 2006166). The relaxed volume is 5.8% larger. In the measured cell, the relaxed fractional coordinates put every atom within 0.02 Å of its measured place."], "notes_on_the_results": {"notes": ["Relaxed SrSiO₃: space group C2/c, 30 atoms in the primitive cell, 15.72 Å³ per atom, 3.46 g/cm³", "Neighbours: Sr1 and Sr2 have 8 O at 2.49 to 2.80 Å. Si1 and Si2 have 4 O at 1.61 to 1.70 Å [SiO₄ tetrahedron, angles 105 to 126°]. O1 and O3 have 2 Si at 1.70 Å (135° apart) and 2 Sr at 2.74 to 2.75 Å. O2, O4 and O5 have 1 Si at 1.61 Å and 3 Sr at 2.49 to 2.80 Å. The shortest Si–Si distance is 3.14 Å and Sr–Si 3.39 Å.", "Formation energy: −3.258 eV per atom, from fcc Sr (space group Fm-3m), Si (space group Fd-3m) and O₂ molecules.", "Magnetism: no moments survive from a start with parallel spins.", "Band gap (vdW-DF2): 4.33 eV, indirect, from a point near k = (0, 0, 0.33) to Γ. At their nearest, the two edges' k-points lie 0.20 Å⁻¹ apart. The least direct gap is 4.39 eV, at Γ. Here k is in the reciprocal axes of the conventional cell."]}, "run_times": {"this_calculation": ["VASP, vdW-DF2 single point, 2 runs (30 atoms): 2.8 min (15 k-points, spin-polarised, light settings) and 2.9 min (48 k-points) on 32 vCPUs (Intel Xeon).", "The learned potential PET-OMat, finite-difference Hessian to precondition DFT's relaxation (30 atoms): 13 s on 4 vCPUs (AMD EPYC).", "VASP, vdW-DF2 relaxation (30 atoms, 15 k-points, 4 steps): 4.9 min on 32 vCPUs (Intel Xeon).", "VASP, vdW-DF2 single point with band energies (30 atoms, 24 k-points, bands at 79 k-points): 6.9 min on 32 vCPUs (AMD EPYC).", "Together these used 9.3 vCPU-hours."]}}